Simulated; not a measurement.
{"formula": "ThOTe", "space_group": "P4/nmm", "property": "surface energy and band edges", "of": {"face": "(0 0 1)", "termination": "Te, with Th at 1.62 Å beneath it as cut"}, "method": {"name": "r²SCAN on a slab, with HSE06 for the band edges that are marked so", "program": "dft", "known_error": "In our tests on ten faces, ionisation energies were on average 0.4 eV off in HSE06 and 0.8 in r²SCAN, and up to 1.1 and 1.7 too low (MgO), and seven faces' affinities 0.3 and 0.4 eV off on average, and up to 0.9 and 1.2; the surface energy is untested."}, "notes": ["Layers, chains or molecules can stay where the learned potential left them, with forces under the limit, so the outer atoms' moves are unsure.", "The cut breaks no bond between nearest neighbours.", "The slab is bare and stoichiometric. A learned potential (PET-OMat) chose its cut and starting positions, from which r²SCAN relaxed it, with its middle held. A reconstruction may have been missed.", "The remaining notes are on the crystal's structure and ground state.", "With spin–orbit coupling a gap in r²SCAN is usually too narrow, so it needn't be nearer the real one than the gap without."], "caution": "Some of these results are doubtful; see the notes after them.", "values": {"surface_energy_J_per_m2": 0.057, "cleavage_energy_meV_per_A2": 7.1, "ionisation_energy_eV": 5.8, "electron_affinity_eV": 4.7, "ionisation_energy_hse06_eV": 6.02, "electron_affinity_hse06_eV": 4.6, "gap_at_face_eV": 1.1, "tensile_surface_stress_averaged_over_directions_N_per_m": 0.2, "outer_atoms_move_out_from_slab_middle_A": {"Te": 0.0}}, "structure": {"origin_choice": 2, "cell": {"a": 4.041, "c": 8.969}, "sites": [["Th", "2c", 0.25, 0.25, 0.1466], ["O", "2a", 0.75, 0.25, 0], ["Te", "2c", 0.25, 0.25, 0.6724]], "relaxed_in": "r²SCAN", "starting_structure": "a measured one from the Crystallography Open Database", "slab": {"atoms": 18, "thickness_A": 26.9, "surface_cell": {"a": 4.04, "b": 4.04, "gamma": 90.0}}}, "ground_state": {"method": "r²SCAN", "program": "dft", "energy_above_hull_meV_per_atom": 0, "magnetic_order": "none"}, "notes_on_the_results": {"notes": ["The face is weakly bound and r²SCAN lacks long-range dispersion forces, so its surface energy may be too low.", "The values leave out spin–orbit coupling, which takes the crystal's gap from 1.10 to 0.79 eV, and can move both band edges.", "The remaining notes are on the crystal's structure and ground state.", "The crystal's relaxation moved far from the starting structure.", "Its volume ends 14% larger and its cell's c ends 19% longer than in the measured structure from which it began, which is beyond the usual error.", "At its size, the gap in r²SCAN is typically 20 to 40% too narrow, by our tests, and can be under half the real one."]}, "run_times": {"this_property": ["The learned potential PET-OMat, first guess at the structure, which DFT may not use (6 atoms): 7 s on 4 vCPUs (AMD EPYC).", "The learned potential PET-OMat, screening and relaxations of candidate slabs (at most 128 atoms, 12 faces): 2.1 min on 16 vCPUs (AMD EPYC).", "r²SCAN relaxation in a fixed cell (12 atoms, 16 k-points, cell with vacuum, 4 steps): 12 s on 4 vCPUs (Intel Xeon 6975P-C).", "r²SCAN single point, 2 runs: 7 s (6 atoms, 75 k-points) and 10 s (12 atoms, 25 k-points, cell with vacuum) on 4 vCPUs (Intel Xeon).", "r²SCAN relaxation in a fixed cell (18 atoms, 16 k-points, cell with vacuum, 2 steps): 14 s on 4 vCPUs (AMD EPYC).", "r²SCAN single point, 2 runs (cell with vacuum): 5 s (12 atoms, 9 k-points) and 7 s (18 atoms, 25 k-points) on 4 vCPUs (AMD EPYC).", "r²SCAN single point with band energies (18 atoms, 25 k-points, bands at 23 k-points, cell with vacuum): 12 s on 16 vCPUs (AMD EPYC).", "r²SCAN single point with band energies, 2 runs (6 atoms, bands at 1 k-point): 4 s (75 k-points) and 5 s (147 k-points) on 4 vCPUs (AMD EPYC).", "HSE06 single point (6 atoms, 147 k-points): 25 s on 16 vCPUs (Intel Xeon).", "HSE06 single point (12 atoms, 9 k-points, cell with vacuum): 14 s on 16 vCPUs (AMD EPYC).", "Together these used 52 vCPU-minutes."]}}